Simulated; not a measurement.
{"formula": "EuGa2Se4", "space_group": "Cccm", "property": "relaxed structure and formation energy", "method": {"name": "r²SCAN+rVV10", "program": "dft", "known_error": "On compounds with a large volume per atom in our tests, it missed measured formation enthalpies by 0.06 eV per atom and volumes by 1.7% on average. Its competing phases and elements may have used any of our builds. Put on one zero, their energies agreed within 0.13 meV per atom in nine of ten, but about one magnetic run in fifty ended in another state."}, "notes": ["A learned potential took the relaxation's first steps, and DFT finished it. No distortion of lower symmetry was looked for, except any that an order of spins or orbitals brings, so the crystal may be unstable against one.", "The hull is built from a list of measured and predicted phases of these elements, in the same method. Most of those were relaxed by a learned potential and then loosely by DFT, which in a few left the potential's cell as it was.", "A label such as Se1 counts that element's sites, in the structure's order.", "A real form can lie above another if it is made at high pressure or temperature. DFT can also misrank two forms, as r²SCAN puts rutile above anatase, and hcp Co above bcc.", "r²SCAN can make the volume of a compound of divalent Eu 5% too small.", "Its gap is called direct or indirect in the zone of the magnetic cell, which is twice as large as the crystal's primitive cell and folds its bands. r²SCAN puts europium's filled 4f states too high, so the real gap may be much wider than r²SCAN's.", "r²SCAN+rVV10 can choose the wrong magnetic order, or give one to a crystal that really has none."], "caution": "Some of these results are doubtful; see the notes after them.", "structure": {"cell": {"a": 6.267, "b": 10.717, "c": 10.775}, "sites": [["Eu", "4a", 0, 0, 0.25], ["Ga", "8l", 0.0014, 0.2615, 0], ["Se", "8k", 0.25, 0.25, 0.1717], ["Se", "8l", 0.2337, 0.9213, 0]], "relaxed_in": "r²SCAN+rVV10", "before_relaxation": {"source": "a calculated one from the Materials Project", "space_group": "Cccm", "cell": {"a": 6.298, "b": 10.845, "c": 10.903}, "sites": [["Eu", "4a", 0, 0, 0.25], ["Ga", "8l", 0.0015, 0.2619, 0], ["Se", "8k", 0.25, 0.25, 0.1696], ["Se", "8l", 0.2319, 0.919, 0]]}}, "values": {"formation_energy_eV_per_atom": -1.201, "energy_above_hull_meV_per_atom": 7, "cohesive_energy_eV_per_atom": 3.95, "band_gap_eV": 0.09, "gap_is_direct": true, "least_direct_gap_eV": 0.09, "density_g_per_cm3": 5.57, "volume_Å3_per_atom": 25.85, "magnetic_order": "antiferromagnetic", "kind_of_order_is_decided_in_this_method": false, "net_moment_μB_per_formula_unit": 0.0, "dimensions_of_bonding": 3, "is_polar": false, "nearest_neighbours_Å": {"Ga–Se": 2.4, "Eu–Se": 3.18}, "neighbours": {"Eu": "8 Se (4 at 3.18 and 4 at 3.22 Å)", "Ga": "4 Se (1 at 2.40, 2 at 2.42 and 1 at 2.45 Å) [GaSe₄ tetrahedron, angles 99 to 119°]", "Se1": "2 Ga at 2.42 Å (80° apart) and 2 Eu at 3.22 Å", "Se2": "2 Ga at 2.40 and 2.45 Å (81° apart) and 2 Eu at 3.18 Å"}, "shortest_distances_of_other_pairs_Å": {"Ga–Ga": 3.13, "Eu–Ga": 3.89}, "lowest_mixture_of_other_formulas": [{"formula": "Ga2Se3", "space_group": "Cc", "share_of_atoms": 0.714, "formation_energy_eV_per_atom": -0.694, "structure_is_from": "the Materials Project"}, {"formula": "EuSe", "space_group": "Fm-3m", "share_of_atoms": 0.286, "formation_energy_eV_per_atom": -2.353, "structure_is_from": "the Materials Project"}], "energy_above_that_mixture_meV_per_atom": -32}, "measured": ["Measured on EuGa2Se4 (orthorhombic, Fddd): density 5.48 g/cm³ (X-ray density).", "Measured on EuGa2Se4 (Fddd): volume 26.18 Å³/atom (diffraction)."], "notes_on_the_results": {"notes": ["The lowest orders that were compared lie within 1 meV per magnetic atom of each other, so in this method the crystal would order only below about 10 K, if at all, unless other pairs of spins couple more strongly.", "Through its 8 Se, Eu shares edges with 2 Eu and 4 Ga, and corners with 4 Eu and 8 Ga. Through its 4 Se, Ga shares edges with 2 Eu and 2 Ga, and corners with 4 Eu.", "The formation energy is relative to distorted bcc Eu (antiferromagnetic in r²SCAN+rVV10), α-Ga and trigonal Se.", "The crystal lies 7 meV per atom above another structure of this formula, a measured one (COD 1537039) in space group Fddd. That structure has a formation energy of −1.207 eV per atom and 25.9 Å³ per atom, and is listed with 56 atoms in its primitive cell. On its own mesh of k-points, that structure's gap is 0.3 eV in r²SCAN+rVV10 (a full calculation may find another magnetic order, and a gap that differs by about 1 eV).", "The relaxed crystal is itself among the listed phases, one from the Materials Project, and the Materials Project or the COD lists a sample in its space group.", "The magnetic order is undecided, since the lowest states are too close to rank with confidence."]}, "run_times": {"relaxation_and_ground_state": ["r²SCAN+rVV10 single point (14 atoms, 32 k-points, spin-polarised): 31 s on 4 vCPUs (AMD EPYC).", "r²SCAN+rVV10 single point, 13 runs (spin-polarised): from 10 s (14 atoms, 96 k-points, light settings) to 57 s (28 atoms, 128 k-points) on 16 vCPUs (AMD EPYC), summing to 5.8 min.", "r²SCAN+rVV10 relaxation (14 atoms, 108 k-points, spin-polarised, 5 steps): 23 s on 16 vCPUs (AMD EPYC).", "r²SCAN+rVV10 single point with band energies, 2 runs (28 atoms, 128 k-points, spin-polarised): 50 s (bands at 4 k-points) and 2.3 min (bands at 93 k-points) on 16 vCPUs (AMD EPYC).", "Together these used 2.5 vCPU-hours."]}}